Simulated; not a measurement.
{"formula": "Cd3AsI3", "space_group": "Pm", "property": "effective masses", "method": {"name": "r²SCAN+rVV10 without spin–orbit coupling or phonons, as the bare bands' conductivity masses, averaged over each edge's carriers at 300 K", "program": "The DFT code and BoltzTraP2 26.3.1", "known_error": "In our tests against HSE06 with spin–orbit coupling, r²SCAN's mean masses were 8% off for the electrons of 12 semiconductors and 13% off for the holes of nine, which were mostly too light."}, "notes": ["A carrier's mass is the harmonic mean over directions.", "The distance to the next band is the least at one k-point, among the states within 0.1 eV of the edge.", "Spin–orbit coupling on its heavy atoms can change the masses markedly.", "The remaining notes are on the crystal's structure and ground state.", "The gap in r²SCAN+rVV10 is typically 20 to 30% too narrow, by our tests."], "values": {"electron_mass_mₑ": 0.17, "electron_masses_by_direction_mₑ": {"along b": 0.14, "at 16° from the normal to the ab plane": 0.18, "at 16° from a": 0.21}, "electron_density_of_states_mass_mₑ": 0.17, "effective_density_of_conduction_states_at_300_K_per_cm3": 1.7e+18, "conduction_bottom_at": "Γ", "distance_to_the_next_conduction_band_eV": 0.89, "hole_mass_mₑ": 0.44, "hole_masses_by_direction_mₑ": {"along b": 0.17, "at 11° from [10−1]": 2.6, "at 9° from [101]": 2.7}, "hole_density_of_states_mass_mₑ": 0.93, "effective_density_of_valence_states_at_300_K_per_cm3": 2.3e+19, "valence_top_at": "Γ", "distance_to_the_next_valence_band_eV": 0.16}, "structure": {"cell": {"a": 7.355, "b": 4.53, "c": 7.696, "beta": 90.32}, "sites": [["Cd", "1a", 0, 0, 0], ["Cd", "1a", 0.4744, 0, 0.7452], ["Cd", "1b", 0.0367, 0.5, 0.5704], ["As", "1a", 0.1307, 0, 0.6947], ["I", "1a", 0.6283, 0, 0.0808], ["I", "1b", 0.1459, 0.5, 0.2007], ["I", "1b", 0.632, 0.5, 0.5522]], "relaxed_in": "r²SCAN+rVV10", "starting_structure": "a calculated one from the Materials Project"}, "ground_state": {"method": "r²SCAN+rVV10", "program": "dft", "energy_above_hull_meV_per_atom": 15, "magnetic_order": "none"}, "run_times": {"this_property": ["r²SCAN+rVV10 single point with band energies (7 atoms, 45 k-points, bands at 64 k-points): 24 s on 4 vCPUs (Intel Xeon).", "r²SCAN+rVV10 single point with band energies, 5 runs (7 atoms, 45 k-points): from 22 s (bands at 320 k-points) to 32 s (bands at 252 k-points) on 16 vCPUs (Intel Xeon), summing to 2.2 min.", "BoltzTraP2, band interpolation and Boltzmann transport (7 atoms, 3 bands, 691 irreducible k-points): 19 s on 4 vCPUs (AMD EPYC).", "Together these used 38 vCPU-minutes."]}}